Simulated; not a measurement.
{"capacitor": "A film of wurtzite Al₀.₆₇Sc₀.₃₃N (0001), 8 cation planes thick, at the polar bulk's lattice, between Ti-ended TiN(111) electrodes, with Mg in place of all the outermost cations at the top face", "model": "It's a periodic stack at 0 K, which starts as one domain with abrupt, coherent interfaces, though the search may move their outermost anions. One slab of the electrode joins the film's top to the next image's bottom, which shorts the capacitor. The cell's area is 27.6 Å², each plane has 3 of the film's cations, and the electrodes are strained onto it. The alloy is one ordered arrangement, with the same composition in every layer, and its rarer cations in zigzag chains of neighbours across the film, so its gap can differ from a random alloy's. Unless a change is named, the film starts stoichiometric, in whole bilayers. Polarisation is counted from the flat, layered form's, so it points to the metal-polar face.", "method": "Plane-wave PAW DFT in VASP 6.6.1 at 520 eV, with 6 irreducible k-points, Gaussian smearing of 0.15 eV and no spin. For each face the learned potential PET-MAD proposed structures, from a basin-hopping search of the registry and the outermost atoms' places, at one orientation of the electrode. Where it found several low ones, they were ranked by three DFT steps each, in a film of 6 cation planes whose middle was held as in the bulk. The whole stack's atoms and its third cell vector were then relaxed in r²SCAN+rVV10, with PET-MAD proposing the steps. Every other method is a single point on that structure. A barrier is the distance from the Fermi level to the film's band edge, extrapolated to its outermost cations along the straight line of the electrostatic potential at its middle's atoms, whose slope is the field. In a polar (001) fluorite that line is fitted with a tail from each face, which falls to 31% a plane, so its field is the one that the middle would have without the faces' distortions. r²SCAN+rVV10's edges are those of a crystal that repeats the film's middle, on a Γ-centred mesh and without spin–orbit coupling. Each other method's edges are those, moved by its difference from r²SCAN+rVV10 in the bulk. r²SCAN+rVV10, PBEsol, LDA and RPBE, whose gaps are too small, are each self-consistent in the whole stack, as is TASK, whose gap is wider. The values with HSE06's edges keep r²SCAN+rVV10's potential and Fermi level in the stack. The polarisation is the Berry phase of the crystal that repeats the middle, and the displacement field adds the electrons' response to the film's field, by PBEsol's optical permittivity. A layer's offset is null where it lacks a fifth or more of the bulk's anions. A contact is a pair within 1.2 times the sum of its covalent radii, and isn't a bond where anions lie between two metals.", "known_errors": "These ideal interfaces miss our marks against measured ones, which are rough, oxidised and full of defects. Our 52 barriers with HSE06's edges are a mean of 0.6 eV (28%) off, counting three that we couldn't calculate as wholly wrong, and their changes between electrodes 0.47 eV (94%), with 71% of signs right. In GaN the Fermi level always came out too near the valence band, by up to 1.2 eV. In our own tests, HSE06 in the whole stack differed from its edges alone by a mean of 0.15 eV, and by up to 0.7 (25%). An electrode twice as thick moved two stacks' barriers by up to 0.07 eV (3%), and Quantum ESPRESSO matched VASP's PBEsol barriers to a mean of 0.01 eV (under 1%). The barriers' changes on switching also miss our mark. Eight are a mean of 0.7 eV (130%) from measured ones, which is worse than guessing no change. SrRuO₃'s screening length on BaTiO₃ is 2.1 and 3.4 times two measured ones. An electrode twice as thick moved two stacks' changes by 0.05 eV (14 and 10%). The four built-in voltages that we checked against measurements were a mean of 1.3 V (about 190%) off, and two had the wrong sign. These energies have no measured values to be checked against. Faces of nearly the same energy can have very different barriers, and the search can miss a lower one. Between HfO₂, Hf₀.₅Zr₀.₅O₂ and ZrO₂ on one electrode, beyond the usual shift between those films, 30% of the barriers differed by over 0.25 eV (14% of their mean), and the worst by 2.5 eV, which can reverse the change on switching. So such a difference may come from the face that was found, and not from the film or electrode.", "doubts": ["The electrode is strained by up to 5.6%."], "the_film's_bulk": {"lattice": "stress-free", "atoms_in_its_cell": 12, "that_cell's_r²SCAN+rVV10_edges_A": [5.636, 5.657, 4.96], "angles_deg": [90.0, 90.0, 119.9], "gaps_eV": {"r²SCAN+rVV10": 3.28, "PBEsol": 2.8, "LDA": 2.75, "RPBE": 2.94, "TASK": 3.93, "HSE06": 4.2}, "the_polar_phase's_r²SCAN+rVV10_polarisation_across_the_film_uC_per_cm2": 106.3, "its_PBEsol_optical_permittivity": 5.7}, "the_electrodes": {"crystal": "rock-salt TiN", "face": "Ti-ended TiN(111)", "r²SCAN+rVV10_bulk_a_b_c_A": [4.222, 4.222, 4.222], "principal_strains_to_fit_the_film_percent": [-5.1, -5.6], "atomic_planes": 7, "atoms_in_its_first_plane": {"Ti": 4}}, "on_switching": {"about": "Each polarity has its own lowest interfaces, so these include any change in their bonding or registry, which a real electrode may not follow. The effective screening length is ε₀ times the barrier's change over the displacement field's, and is negative where that bonding outweighs the imperfect screening.", "the_bottom_electrode": {"electron_barrier_with_the_polarisation_pointing_away_less_towards_it_eV": {"r²SCAN+rVV10": -1.21, "PBEsol": -1.07, "LDA": -1.04, "RPBE": -1.11, "the_methods_agree_in_sign": "yes", "PBEsol_on_a_finer_k-mesh": -1.1}, "r²SCAN+rVV10_effective_screening_length_A": -0.049}, "the_top_electrode": {"electron_barrier_with_the_polarisation_pointing_away_less_towards_it_eV": {"the_methods_agree_in_sign": "yes", "PBEsol_on_a_finer_k-mesh": 0.45}}, "built-in_voltage_as_the_top's_electron_barrier_less_the_bottom's_interpolated_to_no_displacement_field_V": {"the_methods_agree_in_sign": "yes"}, "mean_of_the_two_electron_barriers_upwards_less_downwards_eV": {"r²SCAN+rVV10": -0.8, "PBEsol": -0.75, "LDA": -0.75, "RPBE": -0.75, "the_methods_agree_in_sign": "yes"}, "energy_polarised_upwards_less_downwards_J_per_m2": {"r²SCAN+rVV10": 0.49, "PBEsol": 0.11, "LDA": 0.02, "RPBE": 0.55, "the_methods_agree_in_sign": "too close to tell", "PBEsol_on_a_finer_k-mesh": 0.11}, "r²SCAN+rVV10_voltage_on_the_top_electrode_that_would_make_both_equally_stable_to_first_order_V": -0.22}, "what_the_change_does": {"about": "These are against the same capacitor with no change. The changed face was searched afresh, so they include any change in its reconstruction or registry, which can outweigh a small change's own effect.", "without_the_change": "It stays polar, with 106% of the bulk's polarisation across its middle.", "polarised_upwards": {"outcome": "It stays polar, with 103% of the bulk's polarisation across its middle.", "shift_of_the_top's_electron_barrier_eV": {"the_methods_agree_in_sign": "yes"}}, "polarised_downwards": {"outcome": "It stays polar, with 101% of the bulk's polarisation across its middle.", "shift_of_the_top's_electron_barrier_eV": {"r²SCAN+rVV10": 0.88, "PBEsol": 0.79, "LDA": 0.79, "RPBE": 0.8, "TASK": 1.01, "the_methods_agree_in_sign": "yes"}}}, "polarised_upwards": {"outcome": "It stays polar, with 103% of the bulk's polarisation across its middle.", "between_the_outermost_cation_planes_A": 17.61, "barriers_at_the_bottom_and_top_eV": {"HSE06's edges on r²SCAN+rVV10's line-up": {"for_electrons": [0.87, 1.58], "for_holes": [3.29, 2.58]}, "r²SCAN+rVV10": {"for_electrons": [0.53, 1.24], "for_holes": [2.71, 2.01]}, "PBEsol": {"for_electrons": [0.37, 0.92], "for_holes": [2.39, 1.84]}, "LDA": {"for_electrons": [0.35, 0.85], "for_holes": [2.36, 1.86]}, "RPBE": {"for_electrons": [0.45, 1.06], "for_holes": [2.46, 1.85]}, "PBEsol_on_a_finer_k-mesh": {"for_electrons": [0.35, 0.92], "for_holes": [2.41, 1.84]}}, "r²SCAN+rVV10_in_the_middle": {"upward_polarisation_of_its_structure_at_no_field_uC_per_cm2": 109.0, "upward_displacement_field_uC_per_cm2": 111.0, "strain_across_the_film_percent": 0.4}, "r²SCAN+rVV10_cation_planes_from_the_bottom": {"height_A": [0.0, 2.46, 4.95, 7.45, 9.94, 12.41, 14.95, 17.61], "cations'_offset_above_their_layer's_anions_A": [0.62, 0.51, 0.52, 0.53, 0.52, 0.51, 0.57, -1.37], "that_offset_in_the_bulk_A": [0.5, 0.5, 0.5, 0.5, 0.5, 0.5, 0.5, 0.5], "states_at_the_Fermi_level_per_eV_and_cation": [0.073, 0.0084, 0.001, 0.00021, 0.0009, 0.0041, 0.043, 0.026], "cations'_mean_Bader_charge_e": [2.16, 2.24, 2.24, 2.24, 2.24, 2.24, 1.25, 1.43]}, "r²SCAN+rVV10_interfaces": {"bottom": {"outermost_cations_to_the_electrode's_first_plane_A": 2.46, "that_plane's_buckling_A": 0.08, "outermost_non-metals'_heights_beyond_those_cations_A": {"N": [0.18, 0.82, 0.85]}, "contacts_from_the_film_to_the_electrode": [{"pair": "N–Ti", "per_nm2": 25.3, "shortest_and_mean_A": [2.24, 2.3]}, {"pair": "Al–Ti", "per_nm2": 14.5, "shortest_and_mean_A": [2.63, 2.87]}, {"pair": "Sc–Ti", "per_nm2": 14.5, "shortest_and_mean_A": [2.68, 3.17]}], "Bader_charge_of_the_electrode's_nearer_half_e_per_nm2": 5.87, "outermost_non-metals'_mean_Bader_charges_e": {"N": -2.19}, "search": "Of 192 structures relaxed on PET-MAD, no other was distinct and low enough to try in DFT."}, "top": {"outermost_cations_to_the_electrode's_first_plane_A": 2.56, "that_plane's_buckling_A": 0.14, "outermost_non-metals'_heights_beyond_those_cations_A": {"N": [1.34, 1.39, 1.39]}, "contacts_from_the_film_to_the_electrode": [{"pair": "N–Ti", "per_nm2": 32.6, "shortest_and_mean_A": [1.95, 2.0]}, {"pair": "Mg–Ti", "per_nm2": 32.6, "shortest_and_mean_A": [2.92, 3.04]}], "the_film_is_reconstructed_here": "Its last bilayer has flipped over, with N outside its cations.", "this_face_has_reacted": "The electrode took 2 of the film's N in each cell, against 3 of its cations in a plane.", "Bader_charge_of_the_electrode's_nearer_half_e_per_nm2": 10.98, "outermost_non-metals'_mean_Bader_charges_e": {"N": -1.91}, "search": "PET-MAD relaxed 192 structures, and DFT tried 4. In J/m² over the chosen one they had 0.67, 0.04, 0.74, 0.00 in r²SCAN+rVV10, roughly, and -0.05, -0.04, -0.01, 0.00 on PET-MAD."}}, "r²SCAN+rVV10_structure": {"formula": "N36Sc7Al14Mg3Ti16", "cell_A": [[5.636, 0.0, 0.0], [-2.818, 4.905, 0.0], [0.942, -3.338, 30.148]], "atoms_x_y_z_A": "Ti 0.35 0.71 -4.92; Ti 1.74 3.16 -4.91; Ti -1.07 3.17 -4.90; Ti 3.15 0.70 -4.90; N 4.55 1.53 -3.69; N 3.15 4.01 -3.68; N 0.32 3.97 -3.65; N 1.76 1.52 -3.64; Ti 1.73 4.80 -2.49; Ti 3.17 2.42 -2.47; Ti 0.33 2.32 -2.47; Ti -1.06 4.80 -2.41; N 1.72 3.01 -0.85; N 4.54 1.69 -0.82; N -0.84 4.81 -0.18; Al -0.03 3.14 0.00; Al 2.79 1.56 0.00; Sc 2.73 4.81 0.01; N 0.14 2.97 1.84; N 2.96 1.75 1.84; N 2.67 4.81 2.17; Sc -0.84 4.81 2.32; Al 4.71 1.59 2.53; Al 1.89 3.12 2.53; N 4.62 1.70 4.39; N 1.81 3.01 4.39; N -0.75 4.81 4.50; Sc 2.80 4.81 4.85; Al 0.03 3.14 4.99; Al 2.85 1.57 4.99; N 0.10 3.04 6.86; N 2.92 1.67 6.86; N 2.70 4.81 7.03; Sc -0.86 4.81 7.42; Al 4.70 1.58 7.46; Al 1.88 3.13 7.46; N 4.62 1.69 9.34; N 1.80 3.02 9.34; N -0.78 4.81 9.58; Sc 2.75 4.81 9.87; Al 0.03 3.11 9.97; Al 2.85 1.60 9.97; N 0.11 3.01 11.85; N 2.93 1.71 11.85; N 2.67 4.81 12.00; Sc -0.87 4.81 12.30; Al 4.70 1.58 12.47; Al 1.89 3.14 12.47; N 4.65 1.66 14.36; N 1.83 3.06 14.36; N -0.80 4.82 14.40; Sc 2.81 4.81 14.94; Al 0.01 3.18 14.95; Al 2.83 1.55 14.96; Mg 1.34 2.45 17.56; Mg -0.19 4.78 17.61; Mg 4.12 2.25 17.67; N -0.13 3.10 18.95; N 4.07 0.65 19.00; N 2.70 3.07 19.01; Ti 1.30 3.93 20.08; Ti -0.15 1.46 20.18; Ti -1.55 3.88 20.20; Ti 2.70 1.47 20.23; N 2.69 4.73 21.41; N 4.11 2.28 21.42; N 1.27 2.28 21.43; N -0.13 4.72 21.43; Ti 2.68 3.10 22.67; Ti -0.12 3.10 22.67; Ti 4.10 0.64 22.67; Ti 1.27 0.64 22.70; N -1.54 3.91 23.96; N -0.13 1.46 23.96; N 2.69 1.46 23.97; N 1.28 3.91 23.97"}}, "polarised_downwards": {"outcome": "It stays polar, with 101% of the bulk's polarisation across its middle.", "between_the_outermost_cation_planes_A": 17.45, "barriers_at_the_bottom_and_top_eV": {"HSE06's edges on r²SCAN+rVV10's line-up": {"for_electrons": [2.08, 1.96], "for_holes": [2.15, 2.28]}, "r²SCAN+rVV10": {"for_electrons": [1.75, 1.62], "for_holes": [1.58, 1.71]}, "PBEsol": {"for_electrons": [1.44, 1.35], "for_holes": [1.4, 1.49]}, "LDA": {"for_electrons": [1.39, 1.32], "for_holes": [1.4, 1.47]}, "RPBE": {"for_electrons": [1.56, 1.44], "for_holes": [1.42, 1.54]}, "TASK": {"for_electrons": [2.11, 2.01], "for_holes": [1.86, 1.96]}, "PBEsol_on_a_finer_k-mesh": {"for_electrons": [1.45, 1.36], "for_holes": [1.39, 1.48]}}, "upward_field_in_the_film_MV_per_cm": {"r²SCAN+rVV10": -0.7, "PBEsol": -0.5, "LDA": -0.4, "RPBE": -0.7, "TASK": -0.6}, "r²SCAN+rVV10_in_the_middle": {"upward_polarisation_of_its_structure_at_no_field_uC_per_cm2": -107.2, "upward_displacement_field_uC_per_cm2": -107.5, "strain_across_the_film_percent": 0.1}, "r²SCAN+rVV10_cation_planes_from_the_bottom": {"height_A": [0.0, 2.5, 4.97, 7.46, 9.94, 12.42, 14.9, 17.45], "cations'_offset_above_their_layer's_anions_A": [-0.54, -0.5, -0.51, -0.51, -0.51, -0.51, -0.53, -1.02], "that_offset_in_the_bulk_A": [-0.5, -0.5, -0.5, -0.5, -0.5, -0.5, -0.5, -0.5], "states_at_the_Fermi_level_per_eV_and_cation": [0.029, 0.0075, 0.0011, 0.00022, 6.2e-05, 0.00026, 0.0012, 0.011], "cations'_mean_Bader_charge_e": [1.77, 2.24, 2.24, 2.24, 2.24, 2.24, 2.23, 1.67]}, "r²SCAN+rVV10_interfaces": {"bottom": {"outermost_cations_to_the_electrode's_first_plane_A": 2.6, "that_plane's_buckling_A": 0.23, "outermost_non-metals'_heights_beyond_those_cations_A": {"N": [-0.56, -0.56, -0.49]}, "contacts_from_the_film_to_the_electrode": [{"pair": "Sc–Ti", "per_nm2": 25.3, "shortest_and_mean_A": [2.79, 3.69]}, {"pair": "Al–Ti", "per_nm2": 21.7, "shortest_and_mean_A": [2.99, 3.01]}], "Bader_charge_of_the_electrode's_nearer_half_e_per_nm2": -0.02, "outermost_non-metals'_mean_Bader_charges_e": {"N": -2.24}, "search": "PET-MAD relaxed 192 structures, and DFT tried 4. In J/m² over the chosen one they had 0.00, 0.58, 0.59, 0.72 in r²SCAN+rVV10, roughly, and 0.00, 0.15, 0.19, 0.21 on PET-MAD."}, "top": {"outermost_cations_to_the_electrode's_first_plane_A": 2.56, "that_plane's_buckling_A": 0.03, "outermost_non-metals'_heights_beyond_those_cations_A": {"N": [0.71, 1.13, 1.21]}, "contacts_from_the_film_to_the_electrode": [{"pair": "N–Ti", "per_nm2": 25.3, "shortest_and_mean_A": [1.87, 2.1]}, {"pair": "Mg–Ti", "per_nm2": 36.2, "shortest_and_mean_A": [2.71, 3.19]}], "Bader_charge_of_the_electrode's_nearer_half_e_per_nm2": 9.53, "outermost_non-metals'_mean_Bader_charges_e": {"N": -2.03}, "search": "PET-MAD relaxed 192 structures, and DFT tried 3. In J/m² over the chosen one they had 0.00, 0.12, 0.06 in r²SCAN+rVV10, roughly, and 0.00, 0.21, 0.22 on PET-MAD."}}, "r²SCAN+rVV10_structure": {"formula": "N36Mg3Al14Sc7Ti16", "cell_A": [[5.636, 0.0, 0.0], [-2.818, 4.905, 0.0], [-1.372, -2.446, 30.104]], "atoms_x_y_z_A": "N 2.33 2.45 -6.34; N -1.90 4.90 -6.34; N 0.92 4.90 -6.33; N -0.49 2.45 -6.33; Ti 0.91 3.26 -5.05; Ti 5.15 0.82 -5.05; Ti 2.32 0.82 -5.04; Ti 3.73 3.27 -5.04; N 3.74 1.65 -3.81; N -0.52 4.09 -3.80; N 2.34 4.07 -3.80; N 0.92 1.63 -3.79; Ti 3.73 0.00 -2.75; Ti -0.47 2.48 -2.57; Ti 2.33 2.43 -2.57; Ti 0.88 0.01 -2.52; Al -1.84 3.26 -0.02; Al 0.97 1.65 -0.02; Sc 3.76 0.00 0.04; N 0.23 0.00 0.49; N 2.75 1.81 0.56; N -0.07 3.10 0.56; Al 2.83 1.69 2.45; Al 0.01 3.22 2.45; Sc 0.10 0.00 2.60; N 3.62 0.01 2.85; N -1.76 3.11 3.07; N 1.06 1.80 3.07; Al -1.84 3.22 4.95; Al 0.98 1.69 4.95; Sc 3.70 0.00 5.02; N 0.16 0.00 5.34; N 2.75 1.78 5.56; N -0.07 3.13 5.56; Al 2.83 1.68 7.43; Al 0.01 3.23 7.43; Sc 0.08 0.00 7.51; N 3.64 0.00 7.85; N -1.77 3.13 8.03; N 1.05 1.78 8.03; Al -1.84 3.23 9.91; Al 0.97 1.68 9.91; Sc 3.72 0.00 10.01; N 0.17 0.00 10.33; N 2.75 1.79 10.51; N -0.07 3.12 10.51; Al 2.83 1.69 12.39; Al 0.01 3.22 12.39; Sc 0.10 0.00 12.48; N 3.64 0.00 12.78; N -1.77 3.12 13.00; N 1.05 1.79 13.00; Al 0.97 1.69 14.88; Al -1.84 3.22 14.89; Sc 3.71 0.00 14.93; N 0.17 0.00 15.29; N -0.07 3.13 15.49; N 2.75 1.78 15.50; Mg -2.71 4.90 17.37; Mg 2.89 1.67 17.49; Mg 0.06 3.25 17.49; N 3.86 0.00 18.16; N -1.83 3.29 18.58; N 0.99 1.63 18.66; Ti -1.83 4.88 19.99; Ti -0.49 2.44 20.01; Ti 2.37 2.50 20.02; Ti 3.79 0.01 20.03; N 2.37 0.83 21.23; N -0.44 0.81 21.23; N 0.95 3.27 21.24; N -1.86 3.27 21.27; Ti 0.96 1.64 22.45; Ti 2.37 4.09 22.49; Ti -0.45 4.09 22.49; Ti 3.77 1.65 22.49"}}, "notes_on_the_results": {"doubts": ["With the film polarised upwards, the top face reacted in the search and isn't abrupt, as the electrode took 2 of the film's N in each cell, against 3 of its cations in a plane."]}, "run_times": ["r²SCAN+rVV10 relaxation of the film's bulk crystal in VASP (12 atoms): 1,844 s on 32 vCPUs (AMD EPYC).", "r²SCAN+rVV10, PBEsol, LDA, RPBE, TASK band edges of the film's bulk crystal in VASP (12 atoms): 82 s on 32 vCPUs (Intel Xeon).", "HSE06 band edges of the film's bulk crystal in VASP (12 atoms): 927 s on 32 vCPUs (AMD EPYC).", "r²SCAN+rVV10 Berry phases and PBEsol optical permittivity of the film's bulk crystal in VASP (12 atoms): 672 s on 32 vCPUs (AMD EPYC).", "r²SCAN+rVV10 relaxation of an electrode's bulk crystal in VASP (8 atoms): 752 s on 16 vCPUs (AMD EPYC).", "search for an interface's structure with the learned potential PET-MAD, 4 runs (52 atoms): 140 to 218 s each on 32 vCPUs (AMD EPYC, Intel Xeon).", "first relaxation of a capacitor with the learned potential PET-MAD, 14 runs (64 to 76 atoms): 13 to 27 s each on 8 vCPUs (AMD EPYC, Intel Xeon).", "r²SCAN+rVV10 relaxation of a capacitor in VASP, with steps from PET-MAD, 15 runs (64 to 76 atoms): 1,019 to 3,076 s each on 32 vCPUs (AMD EPYC, Intel Xeon).", "r²SCAN+rVV10 single point of a capacitor in VASP, with Bader charges by critic2, 3 runs (76 atoms): 422 to 552 s each on 32 vCPUs (AMD EPYC, Intel Xeon).", "PBEsol, LDA, RPBE single points of a capacitor in VASP, 3 runs (76 atoms): 330 to 639 s each on 32 vCPUs (AMD EPYC).", "PBEsol single point of a capacitor in VASP, 3 runs (76 atoms): 373 to 589 s each on 32 vCPUs (AMD EPYC).", "r²SCAN+rVV10 single point of a capacitor with spin in VASP, 3 runs (76 atoms): 1,015 to 1,998 s each on 32 vCPUs (AMD EPYC).", "single points of a capacitor in VASP, with no result: 1,554 s on 32 vCPUs (AMD EPYC).", "r²SCAN+rVV10 band edges and Berry phase of a crystal that repeats the film's middle in VASP, 3 runs (12 atoms): 96 to 126 s each on 32 vCPUs (AMD EPYC, Intel Xeon).", "TASK single point of a capacitor in VASP, 2 runs (76 atoms): 473 to 1,155 s each on 32 vCPUs (AMD EPYC, Intel Xeon)."]}